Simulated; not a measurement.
{"series": "Capture at the (+4/+3) level of defects on a site of O in crystalline InGaZnO₄, with Ga and Zn ordered in rows", "what_changes": "the atom that is put in", "about": "These values are gathered from the members' own records, and the series may have further members that aren't given here. A pair of members is compared in the methods that have both. The methods disagree on it if two put it in opposite orders, each by more than any stated margin, and it's otherwise too close to tell if one is within that margin. Signs are counted likewise. A percentage is null where the mean size is within the margin. Agreement between methods doesn't show that they're right.", "quantities": [{"quantity": "the level above the valence band, in eV", "methods_and_checks": ["DFT, in supercells of 120 to 224 sites, with the screened hybrid HSE06, r²SCAN with 1/ε∞ of exact exchange (DD-r²SCAN), the middle-range hybrid HISS and plain r²SCAN. Each has its own band edges and its own curves, along the line between the two charges' minima. A small v is a vacancy. HSE06's levels passed their lab check, missing 55 measured ones, mostly in Si, Ge and GaN, by 0.13 eV on average (10% of the gap), while HISS's and r²SCAN's failed it. HSE06's differences within a host missed by 0.14 eV, nearly their own mean size, its only three in oxides were about 0.4 eV too shallow, and no gate oxide or silicon nitride was checked."], "members": [{"member": "P_O", "note": "It lies on site 4 of O's 4 kinds (3 In and 1 Zn at a mean 2.12 Å in the crystal). +4 is never the stable charge. +3 is never the stable charge. Its own record has further notes. In P_O(+4), P has left its site. In P_O(+3), P has left its site.", "HSE06": 1.86, "DD-r²SCAN": 2.54, "HISS": 2.57, "r²SCAN": 0.89}, {"member": "S_O", "note": "It lies on site 4 of O's 4 kinds (3 In and 1 Zn at a mean 2.12 Å in the crystal). +4 is never the stable charge. +3 is never the stable charge. Its own record has further notes. In S_O(+4), S has left its site. In S_O(+3), S has left its site.", "HSE06": 2.08, "DD-r²SCAN": 2.57, "HISS": 2.72, "r²SCAN": 0.83}, {"member": "Se_O", "note": "It lies on site 2 of O's 4 kinds (1 Ga and 3 In at a mean 2.15 Å in the crystal). +3 is never the stable charge. Its own record has further notes. In Se_O(+4), Se has left its site. In Se_O(+3), Se has left its site.", "HSE06": 1.71, "DD-r²SCAN": 2.19, "HISS": 2.34, "r²SCAN": 0.58}], "agreement": {"margin": 0.03, "all methods": {"on_each_member's_sign": {"agree": 3, "disagree": 0}, "on_each_pair's_order": {"agree": 2, "disagree": 1}}, "DD-r²SCAN against HSE06": {"on_each_member's_sign": {"agree": 3, "disagree": 0}, "on_each_pair's_order": {"agree": 2, "disagree": 0, "too_close_to_tell": 1}, "mean_difference": 0.55, "mean_absolute_difference_as_percent_of_the_mean_size": 29.2, "mean_absolute_difference_in_changes_between_members_as_percent_of_their_mean_size": 54.1}, "HISS against HSE06": {"on_each_member's_sign": {"agree": 3, "disagree": 0}, "on_each_pair's_order": {"agree": 3, "disagree": 0}, "mean_difference": 0.66, "mean_absolute_difference_as_percent_of_the_mean_size": 35.0, "mean_absolute_difference_in_changes_between_members_as_percent_of_their_mean_size": 21.6}, "r²SCAN against HSE06": {"on_each_member's_sign": {"agree": 3, "disagree": 0}, "on_each_pair's_order": {"agree": 2, "disagree": 1}, "mean_difference": -1.12, "mean_absolute_difference_as_percent_of_the_mean_size": 59.3, "mean_absolute_difference_in_changes_between_members_as_percent_of_their_mean_size": 75.7}}}, {"quantity": "the mean of the two charges' relaxation energies, in eV", "methods_and_checks": ["DFT, in supercells of 120 to 224 sites, with the screened hybrid HSE06, r²SCAN with 1/ε∞ of exact exchange (DD-r²SCAN), the middle-range hybrid HISS and plain r²SCAN. Each has its own band edges and its own curves, along the line between the two charges' minima. A small v is a vacancy. These missed their lab check: 20 in HSE06, mostly in GaN, were too large by 0.17 eV on average (53% of their mean), as an offset and not a factor, though changes within a host were good to 28%."], "members": [{"member": "P_O", "note": "It lies on site 4 of O's 4 kinds (3 In and 1 Zn at a mean 2.12 Å in the crystal). +4 is never the stable charge. +3 is never the stable charge. Its own record has further notes. In P_O(+4), P has left its site. In P_O(+3), P has left its site. HSE06's and r²SCAN's rest on an extended curve.", "HSE06": 1.13, "DD-r²SCAN": 1.22, "HISS": 1.31, "r²SCAN": 1.02}, {"member": "S_O", "note": "It lies on site 4 of O's 4 kinds (3 In and 1 Zn at a mean 2.12 Å in the crystal). +4 is never the stable charge. +3 is never the stable charge. Its own record has further notes. In S_O(+4), S has left its site. In S_O(+3), S has left its site. HSE06's, DD-r²SCAN's, HISS's and r²SCAN's rest on an extended curve.", "HSE06": 2.34, "DD-r²SCAN": 2.54, "HISS": 2.75, "r²SCAN": 1.99}, {"member": "Se_O", "note": "It lies on site 2 of O's 4 kinds (1 Ga and 3 In at a mean 2.15 Å in the crystal). +3 is never the stable charge. Its own record has further notes. In Se_O(+4), Se has left its site. In Se_O(+3), Se has left its site. HSE06's, DD-r²SCAN's, HISS's and r²SCAN's rest on an extended curve. In r²SCAN the relaxation energy of Se_O(+4) is from a calculated point that the curves leave out, where the carrier has partly spread.", "HSE06": 1.77, "DD-r²SCAN": 1.95, "HISS": 2.05}]}, {"quantity": "the classical barrier to capturing an electron, in eV, where the level is in the gap and the curves give one under 2.5", "methods_and_checks": ["DFT, in supercells of 120 to 224 sites, with the screened hybrid HSE06, r²SCAN with 1/ε∞ of exact exchange (DD-r²SCAN), the middle-range hybrid HISS and plain r²SCAN. Each has its own band edges and its own curves, along the line between the two charges' minima. A small v is a vacancy. These missed their lab check: half of 16 in HSE06 were 0.12 to 2.3 eV where the measured activation energy is under 0.09, so a high one doesn't show that the real capture is slow."], "members": [{"member": "P_O", "note": "It lies on site 4 of O's 4 kinds (3 In and 1 Zn at a mean 2.12 Å in the crystal). +4 is never the stable charge. +3 is never the stable charge. Its own record has further notes. In P_O(+4), P has left its site. In P_O(+3), P has left its site. HSE06's, DD-r²SCAN's, HISS's and r²SCAN's rest on an extended curve.", "HSE06": 0.01, "HISS": 0.06, "r²SCAN": 0.0}, {"member": "S_O", "note": "It lies on site 4 of O's 4 kinds (3 In and 1 Zn at a mean 2.12 Å in the crystal). +4 is never the stable charge. +3 is never the stable charge. Its own record has further notes. In S_O(+4), S has left its site. In S_O(+3), S has left its site. HSE06's, DD-r²SCAN's, HISS's and r²SCAN's rest on an extended curve.", "DD-r²SCAN": 0.08}, {"member": "Se_O", "note": "It lies on site 2 of O's 4 kinds (1 Ga and 3 In at a mean 2.15 Å in the crystal). +3 is never the stable charge. Its own record has further notes. In Se_O(+4), Se has left its site. In Se_O(+3), Se has left its site. HSE06's, DD-r²SCAN's, HISS's and r²SCAN's rest on an extended curve.", "HSE06": 0.01, "DD-r²SCAN": 0.01, "HISS": 0.0, "r²SCAN": 0.01}]}, {"quantity": "the classical barrier to capturing a hole, in eV, where the level is in the gap and the curves give one under 2.5", "methods_and_checks": ["DFT, in supercells of 120 to 224 sites, with the screened hybrid HSE06, r²SCAN with 1/ε∞ of exact exchange (DD-r²SCAN), the middle-range hybrid HISS and plain r²SCAN. Each has its own band edges and its own curves, along the line between the two charges' minima. A small v is a vacancy. These missed their lab check: half of 16 in HSE06 were 0.12 to 2.3 eV where the measured activation energy is under 0.09, so a high one doesn't show that the real capture is slow."], "members": [{"member": "P_O", "note": "It lies on site 4 of O's 4 kinds (3 In and 1 Zn at a mean 2.12 Å in the crystal). +4 is never the stable charge. +3 is never the stable charge. Its own record has further notes. In P_O(+4), P has left its site. In P_O(+3), P has left its site.", "r²SCAN": 0.02}, {"member": "S_O", "note": "It lies on site 4 of O's 4 kinds (3 In and 1 Zn at a mean 2.12 Å in the crystal). +4 is never the stable charge. +3 is never the stable charge. Its own record has further notes. In S_O(+4), S has left its site. In S_O(+3), S has left its site.", "HSE06": 0.07, "DD-r²SCAN": 0.02, "HISS": 0.03}, {"member": "Se_O", "note": "It lies on site 2 of O's 4 kinds (1 Ga and 3 In at a mean 2.15 Å in the crystal). +3 is never the stable charge. Its own record has further notes. In Se_O(+4), Se has left its site. In Se_O(+3), Se has left its site. r²SCAN's rests on an extended curve.", "HSE06": 0.02, "DD-r²SCAN": 0.0, "HISS": 0.0}]}]}